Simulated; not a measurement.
{"formula": "LiNiBr4", "space_group": "P2_1/c", "property": "band gap", "method": {"name": "HSE06, without phonons or spin–orbit coupling", "program": "dft", "known_error": "In our tests on 44 magnetic insulators of 3d metals, HSE06 missed the measured gap, mostly an edge of absorption, by 0.7 eV on average, and was usually too wide."}, "notes": ["Whether the gap is direct is judged in the zone of the magnetic cell, which is twice as large as the crystal's primitive cell and folds its bands.", "HSE06 can hold up moments and open a false gap in a compound that is really a metal, as many with one d electron or a mixed valence are.", "The remaining notes are on the crystal's structure and ground state.", "r²SCAN+U+rVV10 can choose the wrong magnetic order, or give one to a crystal that really has none."], "caution": "The crystal's structure or ground state is in some doubt; see the notes after the results.", "structure": {"cell": {"a": 6.439, "b": 3.716, "c": 12.129, "beta": 104.14}, "sites": [["Li", "2a", 0, 0, 0], ["Ni", "2d", 0.5, 0, 0.5], ["Br", "4e", 0.1416, 0.0048, 0.3783], ["Br", "4e", 0.3947, 0.0405, 0.1199]], "relaxed_in": "r²SCAN+U+rVV10 (U = 2.4 eV on Ni)", "starting_structure": "a calculated one from the Alexandria database"}, "values": {"band_gap_eV": 0.55, "gap_type": "indirect", "least_direct_gap_eV": 0.69, "sizes_of_the_largest_moments_within_atomic_spheres_μB": {"Ni": 1.27, "Br": 0.1}}, "ground_state": {"method": "r²SCAN+U+rVV10", "program": "dft", "energy_above_hull_meV_per_atom": 121, "band_gap_eV": 0.0, "magnetic_order": "antiferromagnetic", "kind_of_order_is_decided_in_this_method": false}, "notes_on_the_results": {"notes": ["The structure was relaxed as a metal's, since r²SCAN+U+rVV10 leaves it no gap.", "The remaining notes are on the crystal's structure and ground state.", "The magnetic order is undecided, since the lowest states are too close to rank with confidence.", "In its magnetic order, a distortion shifts atoms by up to 0.03 Å, which is averaged out in the structure that is given.", "The crystal comes out as a metal with its U, which suits insulators: a U favours moments, and an order of charges or orbitals that would open a gap can be missed."]}, "run_times": {"this_property": ["HSE06 single point with band energies, 3 runs (24 atoms, 30 k-points, bands at 5 k-points, spin-polarised): 2.1 to 2.5 min each on 32 vCPUs (Intel Xeon), summing to 6.8 min.", "PBEsol+U single point, 2 runs (24 atoms, 4 k-points, spin-polarised): 10 s each on 4 vCPUs (Intel Xeon).", "PBEsol+U search for the lowest filling of the orbitals (24 atoms, 4 k-points, spin-polarised, light settings): 19 s on 4 vCPUs (Intel Xeon).", "Together these used 3.7 vCPU-hours."]}}